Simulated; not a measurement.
{"formula": "Li2PO2N", "space_group": "Cmc2_1", "property": "refractive index and optical absorption", "method": {"name": "r²SCAN by independent particles, moved to HSE06's gap, without excitons, local fields, phonons or spin–orbit coupling", "program": "dft", "known_error": "In our tests on 54 crystals with direct gaps over 1.2 eV, it missed the refractive index measured below the gap by 3% on average, while Abbe numbers were about a quarter too high, and absorption near the edge was often only half the measured."}, "notes": ["The onsets share the error of HSE06's gap. In our tests on 19 crystals other than halides to which it gave over 6 eV, HSE06 missed the measured gap, mostly an edge of absorption, by 0.65 eV on average, and was usually too narrow.", "The remaining notes are on the crystal's structure and ground state.", "The gap in r²SCAN is typically 20 to 30% too narrow, by our tests."], "values": {"refractive_index_at_long_wavelengths": 1.68, "electronic_permittivity": 2.84, "refractive_index_at_589_nm": 1.7, "refractive_index_at_589_nm_by_polarisation": {"along a": 1.67, "along b": 1.7, "along c": 1.73}, "birefringence_at_long_wavelengths": 0.06, "birefringence_at_589_nm": 0.064, "abbe_number": 71, "onset_of_direct_absorption_at_1_per_μm_eV": 8.31, "onset_above_band_gap_eV": 0.74, "onset_of_direct_absorption_at_10_per_μm_eV": 8.56, "direct_absorption_at_589_nm_per_μm": 0, "efficiency_of_an_ideal_solar_cell_0.5_μm_thick_by_direct_absorption_percent": 0.0}, "structure": {"cell": {"a": 9.015, "b": 5.385, "c": 4.701}, "sites": [["Li", "8b", 0.1663, 0.1585, 0], ["P", "4a", 0, 0.3448, 0.4982], ["O", "8b", 0.1397, 0.1932, 0.4161], ["N", "4a", 0, 0.385, 0.8425]], "relaxed_in": "r²SCAN", "starting_structure": "a calculated one from the Materials Project"}, "ground_state": {"method": "r²SCAN", "program": "dft", "energy_above_hull_meV_per_atom": 0, "magnetic_order": "none"}, "notes_on_the_results": {"notes": ["Every transition is moved up by 1.04 eV, which makes the least direct gap 7.61 eV, as in HSE06. The band gap in HSE06 is 7.57 eV, and without phonons nothing is absorbed between the two.", "The transition across r²SCAN's least direct gap, at Γ, is forbidden or nearly so: its Kane energy 2|p|²/m is under 0.01 eV. The first transition at that point whose mean Kane energy is 1 eV or more lies 0.67 eV higher.", "Direct absorption that is under 1 per μm, but can still matter in a thick piece, begins at the least direct gap of 7.61 eV.", "Some polarisation reaches 1 per μm at 8.29 eV, and at 8.56 eV all of them do, a spread of 0.27 eV. By axis, it is first reached at 8.29 eV along a, 8.56 eV along b and 8.29 eV along c.", "Up to 15 eV, the mean ε₂, smoothed, has peaks of 3.6 at 9.9 eV and 4.3 at 11.5 eV."]}, "run_times": {"this_property": ["HSE06 single point with band energies (12 atoms, 48 k-points, bands at 2 k-points): 11 s on 16 vCPUs (AMD EPYC).", "r²SCAN single point with independent-particle optics, 2 runs (12 atoms, 126 k-points): 9 s (1 k-point for the optics, 23 empty bands) and 64 s (33 empty bands) on 4 vCPUs (AMD EPYC).", "Together these used 7.8 vCPU-minutes."]}}